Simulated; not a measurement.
{"formula": "Ni5CoBr12", "space_group": "C2/m", "property": "a calculation that gave no result", "of": {"calculation": "magnetocrystalline anisotropy", "settings": {"functional": "r2SCAN", "self-consistent": false}}, "method": {"name": "magnetocrystalline anisotropy, for the crystal as relaxed in r²SCAN+U+rVV10 (U = 2.4 eV on Ni and 2.3 eV on Co)", "program": "dft"}, "notes": ["The remaining notes are on the crystal's structure and ground state.", "In our tests on five chlorides and bromides, the gap in r²SCAN with a U was up to 1.5 eV too narrow.", "r²SCAN+U+rVV10 can choose the wrong magnetic order, or give one to a crystal that really has none."], "structure": {"cell": {"a": 6.362, "b": 11.019, "c": 12.427, "beta": 80.18}, "sites": [["Ni", "2a", 0, 0, 0], ["Ni", "4g", 0, 0.3334, 0], ["Ni", "4h", 0, 0.1667, 0.5], ["Co", "2d", 0, 0.5, 0.5], ["Br", "4i", 0.1229, 0, 0.6175], ["Br", "4i", 0.2946, 0, 0.1165], ["Br", "8j", 0.2055, 0.1666, 0.8835], ["Br", "8j", 0.1298, 0.331, 0.6175]], "relaxed_in": "r²SCAN+U+rVV10 (U = 2.4 eV on Ni and 2.3 eV on Co)", "starting_structure": "a calculated one from the Alexandria database"}, "ground_state": {"method": "r²SCAN+U+rVV10", "program": "dft", "energy_above_hull_meV_per_atom": 0, "magnetic_order": "ferrimagnetic"}, "notes_on_the_results": {"notes": ["The anisotropy is not settled, since the spins' response to spin–orbit coupling comes out unstable. An unstable response may be the method's fault, or the calculated collinear order may be no minimum."]}, "run_times": {"this_calculation": ["r²SCAN single point with force-theorem magnetic anisotropy, stopped by an error, 3 runs (18 atoms, 24 k-points, spin-polarised): 31 s to 2.0 min each on 16 vCPUs, summing to 3.7 min."]}}